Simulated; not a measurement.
{"formula": "Sr10O(PO4)6", "space_group": "P3", "property": "electronic permittivity and Born charges", "method": {"name": "HSE06 perturbation theory, with the ions held, on the structure from r²SCAN", "program": "dft", "known_error": "In our tests of HSE06 on 19 crystals without moments, the electronic permittivity was typically 2% from the measured one, and at worst 35% too low."}, "notes": ["The indices and the reflectance, at normal incidence, hold well below the gap and above the vibrations, and the polarisability is by Clausius and Mossotti's relation. A single permittivity is a mean over directions, and the single index and the reflectance follow from the mean electronic permittivity. The principal indices are listed lowest first, and the birefringence is their spread.", "Tensors have x along a and y in the plane of a and b, and a Born tensor is that of the atom at its site's listed position, with a row for each direction of the field. An element's sites are numbered in the structure's order.", "The structure's stability wasn't tested in HSE06.", "The remaining notes are on the crystal's structure and ground state.", "The gap in r²SCAN is typically 20 to 30% too narrow, by our tests."], "structure": {"cell": {"a": 9.744, "c": 7.264}, "sites": [["Sr", "1a", 0, 0, 0], ["Sr", "1a", 0, 0, 0.4913], ["Sr", "1b", "1/3", "2/3", 0.0292], ["Sr", "1b", "1/3", "2/3", 0.5213], ["Sr", "3d", 0.4107, 0.3492, 0.7672], ["Sr", "3d", 0.4299, 0.1086, 0.2547], ["P", "3d", 0.027, 0.3039, 0.7613], ["P", "3d", 0.0727, 0.7083, 0.2644], ["O", "1c", "2/3", "1/3", 0.164], ["O", "3d", 0.038, 0.611, 0.0851], ["O", "3d", 0.0954, 0.8799, 0.7281], ["O", "3d", 0.1448, 0.4837, 0.7727], ["O", "3d", 0.1833, 0.1831, 0.254], ["O", "3d", 0.1952, 0.4496, 0.2867], ["O", "3d", 0.3054, 0.0687, 0.94], ["O", "3d", 0.3649, 0.0951, 0.6074], ["O", "3d", 0.4063, 0.4075, 0.4288]], "relaxed_in": "r²SCAN", "starting_structure": "a calculated one from the Materials Project"}, "values": {"electronic_permittivity": 2.7, "refractive_index": 1.64, "principal_refractive_indices": [1.641, 1.643, 1.643], "birefringence": 0.001, "reflectance_below_the_gap": 0.059, "electronic_polarisability_Å3_per_formula_unit": 51.5, "electronic_permittivity_tensor": [[2.7, 0, 0], [0, 2.7, 0], [0, 0, 2.69]], "born_charges_e": [{"site": "Sr1", "mean": 2.48, "tensor": [[2.48, -0.06, 0], [0.06, 2.48, 0], [0, 0, 2.49]]}, {"site": "Sr2", "mean": 2.52, "tensor": [[2.41, -0.09, 0], [0.09, 2.41, 0], [0, 0, 2.76]]}, {"site": "Sr3", "mean": 2.45, "tensor": [[2.46, -0.03, 0], [0.03, 2.46, 0], [0, 0, 2.43]]}, {"site": "Sr4", "mean": 2.49, "tensor": [[2.41, -0.04, 0], [0.04, 2.41, 0], [0, 0, 2.64]]}, {"site": "Sr5", "mean": 2.52, "tensor": [[2.12, 0.07, 0.07], [0.02, 2.72, 0.05], [0.07, 0.04, 2.72]]}, {"site": "Sr6", "mean": 2.43, "tensor": [[2.43, 0.04, -0.07], [-0.01, 2.63, -0.22], [-0.02, -0.19, 2.23]]}, {"site": "P1", "mean": 3.26, "tensor": [[3.19, 0.04, 0], [0.05, 3.52, -0.06], [0.01, -0.13, 3.06]]}, {"site": "P2", "mean": 3.28, "tensor": [[3.53, -0.07, 0.01], [-0.2, 3.17, 0.01], [-0.06, 0, 3.15]]}, {"site": "O1", "mean": -2.22, "tensor": [[-2.52, 0.05, 0], [-0.05, -2.52, 0], [0, 0, -1.61]]}, {"site": "O2", "mean": -1.76, "tensor": [[-1.46, -0.03, 0], [0.01, -1.58, -0.4], [0.03, -0.39, -2.25]]}, {"site": "O3", "mean": -1.77, "tensor": [[-2.17, -0.36, -0.16], [-0.38, -1.77, -0.05], [-0.17, -0.05, -1.36]]}, {"site": "O4", "mean": -1.81, "tensor": [[-1.44, -0.22, 0], [-0.24, -2.6, -0.04], [-0.01, -0.02, -1.39]]}, {"site": "O5", "mean": -1.81, "tensor": [[-1.36, -0.22, 0.02], [-0.26, -2.63, -0.03], [0.01, -0.01, -1.42]]}, {"site": "O6", "mean": -1.74, "tensor": [[-2.14, 0.34, 0.07], [0.41, -1.74, -0.08], [0.05, -0.1, -1.34]]}, {"site": "O7", "mean": -1.71, "tensor": [[-1.43, 0.07, 0], [0.08, -1.61, -0.42], [0.03, -0.44, -2.11]]}, {"site": "O8", "mean": -1.71, "tensor": [[-1.34, 0.02, 0.19], [0.04, -1.81, 0.42], [0.18, 0.41, -1.98]]}, {"site": "O9", "mean": -1.75, "tensor": [[-1.66, -0.14, -0.36], [-0.1, -1.39, -0.12], [-0.38, -0.11, -2.21]]}]}, "ground_state": {"method": "r²SCAN", "program": "dft", "energy_above_hull_meV_per_atom": 14, "magnetic_order": "none"}, "run_times": {"this_property": ["HSE06 single point (41 atoms, 9 k-points): 77 s on 16 vCPUs (Intel Xeon).", "HSE06 DFPT permittivity and Born charges with their ground state (41 atoms, 9 k-points, further k-points of its own for the field's response): 3.2 min on 32 vCPUs (Intel Xeon).", "Together these used 2.0 vCPU-hours."]}}